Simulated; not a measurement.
{"material": "VB₂ on Si(001)", "family": "metallic compounds on silicon and germanium", "design": {"semiconductor": "Si", "face": "(001)", "contact": "VB2"}, "name": "VB₂ on Si(001)", "semiconductor": "Si", "semiconductor_face": "(001)", "contact": "VB2", "contact_structure": "relaxed from COD 2107290", "contact_space_group": "P6/mmm", "spin": "none, so any magnetic order is left out", "terminating_element": null, "segregated_element": null, "method": "Periodic cells of alternating semiconductor and contact, each with two interfaces and its own orientation of the contact, which takes the strain. The learned potential PET-MAD chose each cell's endings and arrangement. Our DFT code then relaxed all but the semiconductor's middle in r²SCAN (PAW, 480 eV). A barrier joins r²SCAN's Fermi level to the bulk's HSE06 band edges through the electrostatic potential in that middle, with spin–orbit coupling in the valence edge. It and the interface energy are means of the cell's two interfaces. The interface energy is against the bulk semiconductor and the strained contact, whose strain energy is the learned potential's, at the chemical potentials given, which are in the middle of any range that is left free, and against the pure element for any added atoms. That with no reservoir has each cell at the potentials that favour it least, of those that the two crystals allow. A relaxation has settled once its forces are under 0.12 eV/Å and the next step promises under 0.03 eV, or once they are under 0.35 eV/Å and two steps have gained under 0.03 eV.", "check_against_measurements": {"summary": "This method failed its comparison with measurements on such contacts. Against published barriers of 12 compound contacts on Si and Ge, half of them sputtered nitrides and most with one reading, it was 0.30 eV off (root mean square). The difference between two contacts was 0.36 eV off, which is worse than the 0.26 eV of predicting none, and had the right sign in only 7 of 18 pairs that differ by 0.2 eV or more. Three of the nitrides, including the worst miss, had an amorphous layer at the interface, which the calculation lacks, but it fails without them too. SiGe and interface energies are unchecked. So these values are this method's, and aren't known to be a real contact's.", "properties": {}}, "notes": ["with one cell, the barrier is that of the arrangement found, and another search could give a different one", "every interface is clean and at 0 K; the search lets the outer 3 to 4 Å of each crystal mix, which for a reactive metal can take up most or all of the contact, as that may be only 11 Å thick", "the search is short and can miss the lowest arrangement, and the barriers have no image lowering or band bending", "the k-mesh is shifted to leave out the zone's centre, so states at a band's very edge aren't sampled; a negative barrier means that the Fermi level lies in the band, and its size is rough", "VASP supplied the band edges' small steps from the k-mesh to the true extrema, and the spin–orbit shift"], "electron_barrier_eV": 0.5, "hole_barrier_eV": 0.62, "hse06_band_gap_eV": 1.12, "interface_energy_J_per_m2": 1.77, "interface_energy_with_no_reservoir_J_per_m2": 2.9, "values_are": "means over the cells", "cells_without_a_result": 0, "barrier_standard_error_eV": 0.14, "barrier_standard_error_is": "from the 0.14 eV by which such a contact's cells usually scatter", "chemical_potentials_against_the_elements_eV": {"Si": 0.0, "V": -1.16, "B": -0.58}, "cells": [{"contact_face": "(10-10)", "contact_strains_percent": [1.8, 0.9], "area_angstrom2": 74.0, "formula": "B80Si86V49", "electron_barrier_eV": 0.5, "hole_barrier_eV": 0.62, "interface_energy_J_per_m2": 1.77, "rough_electron_barriers_at_the_semiconductors_upper_and_lower_faces_from_the_field_in_its_middle_eV": [0.42, 0.58], "depth_of_the_deepest_atom_whose_bonding_differs_from_the_bulks_angstrom": 3.9, "k_mesh": [4, 4, 1], "largest_force_eV_per_angstrom": 0.058, "relaxation_settled": true, "thickest_mixed_layer_angstrom": 0.3, "contact_atoms": 129, "contact_atoms_over_3.6_angstrom_from_the_semiconductors": 81, "structure_from_the_learned_potential": {"lattice_angstrom": [[3.846, 7.693, 0.0], [-7.693, 3.846, 0.0], [-3.046, 2.74, 37.111]], "species": ["V", "V", "V", "V", "V", "V", "V", "V", "B", "B", "B", "B", "B", "B", "B", "B", "B", "B", "B", "B", "B", "B", "B", "B", "V", "V", "V", "V", "V", "V", "V", "V", "Si", "Si", "Si", "Si", "Si", "Si", "Si", "Si", "Si", "Si", "Si", "Si", "Si", "Si", "Si", "Si", "Si", "Si", "Si", "Si", "Si", "Si", "Si", "Si", "Si", "Si", "Si", "Si", "Si", "Si", "Si", "Si", "Si", "Si", "Si", "Si", "Si", "Si", "Si", "Si", "Si", "Si", "Si", "Si", "Si", "Si", "Si", "Si", "Si", "Si", "Si", "Si", "Si", "Si", "Si", "Si", "Si", "Si", "Si", "Si", "Si", "Si", "Si", "Si", "Si", "Si", "Si", "Si", "Si", "Si", "Si", "Si", "Si", "Si", "Si", "Si", "Si", "Si", "Si", "Si", "Si", "V", "Si", "Si", "Si", "Si", "Si", "V", "V", "V", "V", "V", "V", "V", "V", "B", "B", "B", "B", "B", "B", "B", "B", "B", "B", "B", "B", "B", "B", "B", "B", "V", "V", "V", "V", "V", "V", "V", "V", "B", "B", "B", "B", "B", "B", "B", "B", "B", "B", "B", "B", "B", "B", "B", "B", "V", "V", "V", "V", "V", "V", "V", "V", "B", "B", "B", "B", "B", "B", "B", "B", "B", "B", "B", "B", "B", "B", "B", "B", "V", "V", "V", "V", "V", "V", "V", "V", "B", "B", "B", "B", "B", "B", "B", "B", "B", "B", "B", "B", "B", "B", "B", "B"], "cartesian_positions_angstrom": [[-5.349, 3.397, -15.174], [-2.471, 4.353, -15.171], [-0.537, 8.204, -15.174], [-4.386, 10.124, -15.166], [0.419, 5.309, -15.166], [-3.431, 7.232, -15.167], [-1.505, 1.475, -15.158], [-6.317, 6.271, -15.154], [-2.477, 9.189, -14.303], [-1.493, 6.25, -14.298], [-4.386, 5.291, -14.29], [1.395, 7.224, -14.287], [-3.433, 2.468, -14.284], [-7.264, 4.341, -14.274], [-5.35, 8.194, -14.278], [-0.56, 3.408, -14.27], [-1.026, 9.672, -13.44], [-2.928, 5.781, -13.416], [0.892, 3.873, -13.408], [-0.042, 6.74, -13.41], [2.839, 7.705, -13.404], [-2.002, 2.943, -13.393], [-3.909, 8.671, -13.386], [-5.839, 4.81, -13.378], [-1.956, 7.753, -12.808], [0.918, 8.708, -12.733], [-4.855, 6.7, -12.724], [1.875, 5.783, -12.709], [-2.956, 10.573, -12.678], [-0.093, 1.957, -12.66], [-1.011, 4.833, -12.661], [-3.926, 3.918, -12.638], [-0.212, 7.13, -11.368], [0.95, 3.724, -11.324], [2.799, 7.842, -11.311], [-3.72, 8.149, -11.288], [-1.035, 9.679, -11.238], [-2.216, 2.867, -11.212], [-3.956, 5.565, -10.49], [0.123, 1.864, -10.062], [-3.913, 9.965, -9.992], [-0.035, 5.396, -9.969], [-2.113, 5.698, -8.917], [-1.897, 2.082, -8.92], [-1.816, 9.657, -8.921], [-5.623, 5.662, -8.828], [1.879, 5.775, -8.678], [-1.932, 7.682, -7.6], [1.857, 7.796, -7.51], [-5.705, 3.799, -7.448], [-1.959, 3.879, -7.444], [-5.727, 7.624, -7.456], [-0.046, 7.706, -6.146], [-3.836, 3.835, -6.068], [-3.804, 7.692, -6.13], [-7.704, 3.852, -6.155], [0.007, 3.847, -6.125], [0.0, 9.616, -4.76], [-3.846, 5.77, -4.76], [-3.846, 9.616, -4.76], [0.0, 1.923, -4.76], [0.0, 5.77, -4.76], [1.923, 5.77, -3.4], [-1.923, 1.923, -3.4], [-1.923, 5.77, -3.4], [-1.923, 9.616, -3.4], [-5.77, 5.77, -3.4], [1.923, 7.693, -2.04], [-1.923, 3.846, -2.04], [-1.923, 7.693, -2.04], [-5.77, 3.846, -2.04], [-5.77, 7.693, -2.04], [-3.846, 7.693, -0.68], [-7.693, 3.846, -0.68], [0.0, 3.846, -0.68], [0.0, 7.693, -0.68], [-3.846, 3.846, -0.68], [-3.846, 9.616, 0.68], [0.0, 1.923, 0.68], [0.0, 5.77, 0.68], [0.0, 9.616, 0.68], [-3.846, 5.77, 0.68], [-1.923, 5.77, 2.04], [-1.923, 9.616, 2.04], [-5.77, 5.77, 2.04], [1.923, 5.77, 2.04], [-1.923, 1.923, 2.04], [-1.923, 7.693, 3.4], [-5.77, 3.846, 3.4], [-5.77, 7.693, 3.4], [1.923, 7.693, 3.4], [-1.923, 3.846, 3.4], [0.0, 3.846, 4.76], [0.0, 7.693, 4.76], [-3.846, 3.846, 4.76], [-3.846, 7.693, 4.76], [-3.846, 11.539, 4.76], [-0.005, 5.761, 6.097], [-0.074, 9.649, 6.121], [-3.888, 5.751, 6.14], [-3.782, 9.622, 6.172], [0.074, 1.908, 6.111], [-1.914, 1.957, 7.292], [1.928, 5.692, 7.422], [-1.942, 5.786, 7.434], [-5.761, 5.77, 7.63], [-1.911, 9.701, 7.672], [1.479, 7.692, 8.429], [-1.636, 3.829, 8.683], [-5.662, 7.758, 8.983], [-2.288, 7.483, 9.037], [-5.783, 4.102, 9.294], [-0.209, 7.393, 10.102], [-1.692, 9.637, 10.176], [0.094, 4.041, 10.291], [-2.985, 3.11, 10.364], [-4.265, 9.094, 10.36], [-3.737, 6.092, 10.383], [2.371, 8.136, 10.452], [-5.523, 7.139, 11.717], [-1.679, 5.178, 11.758], [-4.627, 4.224, 11.749], [-3.514, 10.98, 11.758], [1.216, 6.131, 11.769], [-2.588, 8.006, 11.814], [-0.731, 2.281, 11.846], [0.277, 9.001, 11.865], [-1.655, 9.96, 12.441], [-2.647, 3.265, 12.474], [-4.529, 9.018, 12.472], [-6.488, 5.205, 12.476], [-0.69, 7.06, 12.487], [0.247, 4.219, 12.472], [-3.601, 6.123, 12.483], [2.193, 8.034, 12.536], [1.704, 4.692, 13.344], [-1.201, 3.744, 13.359], [-5.049, 5.667, 13.352], [-3.097, 9.496, 13.359], [-4.087, 2.783, 13.366], [-2.138, 6.573, 13.377], [-0.212, 0.846, 13.383], [0.749, 7.534, 13.386], [-4.072, 7.57, 14.232], [-3.122, 4.693, 14.238], [-1.186, 8.52, 14.244], [-0.224, 5.644, 14.245], [0.734, 2.777, 14.245], [-5.996, 3.733, 14.245], [2.669, 6.606, 14.246], [-2.147, 1.805, 14.257], [1.702, 4.686, 15.088], [-5.037, 5.654, 15.091], [-2.147, 6.604, 15.103], [-1.192, 3.732, 15.096], [-0.22, 0.84, 15.107], [-3.104, 9.495, 15.092], [-4.075, 2.766, 15.096], [0.74, 7.563, 15.109], [0.257, 4.209, 15.946], [-6.473, 5.172, 15.949], [-3.594, 6.13, 15.947], [-2.632, 3.249, 15.948], [2.183, 8.051, 15.953], [-4.547, 9.012, 15.944], [-1.666, 9.975, 15.947], [-0.705, 7.088, 15.952], [-0.706, 2.286, 16.81], [-3.588, 10.938, 16.81], [-4.553, 4.208, 16.811], [0.256, 9.015, 16.813], [1.22, 6.128, 16.812], [-5.512, 7.093, 16.81], [-2.629, 8.052, 16.81], [-1.669, 5.168, 16.812], [0.257, 4.207, 17.668], [-6.473, 5.17, 17.67], [-3.59, 6.129, 17.67], [-2.63, 3.246, 17.67], [2.181, 8.053, 17.672], [-4.55, 9.014, 17.667], [-1.665, 9.976, 17.669], [-0.705, 7.09, 17.672], [-1.186, 3.726, 18.519], [-0.222, 0.842, 18.518], [-5.031, 5.65, 18.52], [-4.07, 2.765, 18.52], [0.738, 7.572, 18.52], [1.701, 4.687, 18.517], [-3.106, 9.495, 18.518], [-2.147, 6.61, 18.522], [-2.146, 1.805, 19.375], [2.663, 6.611, 19.376], [-5.992, 3.727, 19.377], [-1.185, 8.534, 19.377], [-0.225, 5.648, 19.378], [0.738, 2.766, 19.374], [-4.07, 7.572, 19.374], [-3.109, 4.688, 19.379], [-1.188, 3.727, 20.241], [-0.222, 0.844, 20.238], [-5.03, 5.65, 20.242], [-4.068, 2.766, 20.244], [0.736, 7.572, 20.24], [1.7, 4.686, 20.238], [-3.105, 9.494, 20.239], [-2.147, 6.609, 20.246], [-2.627, 3.247, 21.098], [2.179, 8.057, 21.082], [-6.473, 5.174, 21.09], [-1.662, 9.976, 21.092], [-0.704, 7.09, 21.096], [0.257, 4.204, 21.09], [-4.546, 9.011, 21.084], [-3.59, 6.131, 21.098]]}, "structure_relaxed_in_r2scan": {"lattice_angstrom": [[3.846, 7.693, 0.0], [-7.693, 3.846, 0.0], [-3.064, 2.738, 37.132]], "species": ["V", "V", "V", "V", "V", "V", "V", "V", "B", "B", "B", "B", "B", "B", "B", "B", "B", "B", "B", "B", "B", "B", "B", "B", "V", "V", "V", "V", "V", "V", "V", "V", "Si", "Si", "Si", "Si", "Si", "Si", "Si", "Si", "Si", "Si", "Si", "Si", "Si", "Si", "Si", "Si", "Si", "Si", "Si", "Si", "Si", "Si", "Si", "Si", "Si", "Si", "Si", "Si", "Si", "Si", "Si", "Si", "Si", "Si", "Si", "Si", "Si", "Si", "Si", "Si", "Si", "Si", "Si", "Si", "Si", "Si", "Si", "Si", "Si", "Si", "Si", "Si", "Si", "Si", "Si", "Si", "Si", "Si", "Si", "Si", "Si", "Si", "Si", "Si", "Si", "Si", "Si", "Si", "Si", "Si", "Si", "Si", "Si", "Si", "Si", "Si", "Si", "Si", "Si", "Si", "Si", "V", "Si", "Si", "Si", "Si", "Si", "V", "V", "V", "V", "V", "V", "V", "V", "B", "B", "B", "B", "B", "B", "B", "B", "B", "B", "B", "B", "B", "B", "B", "B", "V", "V", "V", "V", "V", "V", "V", "V", "B", "B", "B", "B", "B", "B", "B", "B", "B", "B", "B", "B", "B", "B", "B", "B", "V", "V", "V", "V", "V", "V", "V", "V", "B", "B", "B", "B", "B", "B", "B", "B", "B", "B", "B", "B", "B", "B", "B", "B", "V", "V", "V", "V", "V", "V", "V", "V", "B", "B", "B", "B", "B", "B", "B", "B", "B", "B", "B", "B", "B", "B", "B", "B"], "cartesian_positions_angstrom": [[-5.344, 3.406, -15.162], [-2.47, 4.364, -15.162], [-0.535, 8.21, -15.176], [-4.393, 10.135, -15.165], [0.429, 5.322, -15.165], [-3.429, 7.24, -15.162], [-1.506, 1.48, -15.165], [-6.309, 6.276, -15.149], [-2.479, 9.196, -14.31], [-1.489, 6.256, -14.314], [-4.38, 5.295, -14.29], [1.398, 7.242, -14.305], [-3.431, 2.464, -14.299], [-7.262, 4.354, -14.283], [-5.346, 8.202, -14.288], [-0.557, 3.421, -14.284], [-1.022, 9.668, -13.436], [-2.923, 5.786, -13.413], [0.891, 3.881, -13.413], [-0.037, 6.75, -13.419], [2.842, 7.726, -13.407], [-1.998, 2.95, -13.407], [-3.911, 8.682, -13.388], [-5.839, 4.816, -13.382], [-1.948, 7.757, -12.82], [0.926, 8.711, -12.728], [-4.858, 6.72, -12.726], [1.877, 5.8, -12.733], [-2.978, 10.566, -12.688], [-0.099, 1.969, -12.676], [-1.002, 4.862, -12.685], [-3.923, 3.91, -12.631], [-0.198, 7.108, -11.365], [0.937, 3.735, -11.332], [2.844, 7.848, -11.297], [-3.69, 8.107, -11.243], [-1.04, 9.662, -11.241], [-2.168, 2.916, -11.213], [-3.961, 5.528, -10.525], [0.085, 1.854, -10.039], [-3.881, 9.954, -9.983], [-0.034, 5.381, -9.937], [-2.133, 5.706, -8.918], [-1.946, 2.06, -8.909], [-1.782, 9.66, -8.907], [-5.625, 5.665, -8.84], [1.894, 5.793, -8.662], [-1.931, 7.684, -7.588], [1.859, 7.802, -7.48], [-5.705, 3.81, -7.446], [-1.977, 3.876, -7.453], [-5.725, 7.624, -7.46], [-0.046, 7.697, -6.132], [-3.84, 3.838, -6.064], [-3.808, 7.692, -6.126], [-7.703, 3.848, -6.15], [-0.002, 3.85, -6.137], [0.0, 9.616, -4.76], [-3.846, 5.77, -4.76], [-3.846, 9.616, -4.76], [0.0, 1.923, -4.76], [0.0, 5.77, -4.76], [1.923, 5.77, -3.4], [-1.923, 1.923, -3.4], [-1.923, 5.77, -3.4], [-1.923, 9.616, -3.4], [-5.77, 5.77, -3.4], [1.923, 7.693, -2.04], [-1.923, 3.846, -2.04], [-1.923, 7.693, -2.04], [-5.77, 3.846, -2.04], [-5.77, 7.693, -2.04], [-3.846, 7.693, -0.68], [-7.693, 3.846, -0.68], [0.0, 3.846, -0.68], [0.0, 7.693, -0.68], [-3.846, 3.846, -0.68], [-3.846, 9.616, 0.68], [0.0, 1.923, 0.68], [0.0, 5.77, 0.68], [0.0, 9.616, 0.68], [-3.846, 5.77, 0.68], [-1.923, 5.77, 2.04], [-1.923, 9.616, 2.04], [-5.77, 5.77, 2.04], [1.923, 5.77, 2.04], [-1.923, 1.923, 2.04], [-1.923, 7.693, 3.4], [-5.77, 3.846, 3.4], [-5.77, 7.693, 3.4], [1.923, 7.693, 3.4], [-1.923, 3.846, 3.4], [0.0, 3.846, 4.76], [0.0, 7.693, 4.76], [-3.846, 3.846, 4.76], [-3.846, 7.693, 4.76], [-3.846, 11.539, 4.76], [0.009, 5.762, 6.096], [-0.049, 9.652, 6.129], [-3.857, 5.747, 6.136], [-3.77, 9.617, 6.171], [0.108, 1.903, 6.099], [-1.864, 1.967, 7.284], [1.944, 5.663, 7.426], [-1.918, 5.782, 7.452], [-5.723, 5.75, 7.609], [-1.894, 9.698, 7.668], [1.471, 7.691, 8.379], [-1.593, 3.826, 8.731], [-5.578, 7.715, 8.996], [-2.332, 7.46, 9.059], [-5.633, 4.127, 9.352], [-0.185, 7.383, 10.036], [-1.671, 9.596, 10.149], [0.153, 4.182, 10.308], [-3.016, 3.087, 10.343], [-4.28, 9.16, 10.357], [-3.742, 6.091, 10.391], [2.336, 8.095, 10.437], [-5.54, 7.17, 11.693], [-1.735, 5.18, 11.761], [-4.642, 4.229, 11.76], [-3.532, 11.004, 11.776], [1.187, 6.153, 11.77], [-2.603, 8.041, 11.814], [-0.771, 2.276, 11.81], [0.233, 9.002, 11.855], [-1.672, 9.975, 12.462], [-2.666, 3.266, 12.471], [-4.55, 9.037, 12.475], [-6.515, 5.218, 12.457], [-0.724, 7.069, 12.479], [0.22, 4.226, 12.447], [-3.633, 6.144, 12.486], [2.17, 8.042, 12.533], [1.681, 4.702, 13.345], [-1.218, 3.75, 13.352], [-5.078, 5.683, 13.346], [-3.114, 9.509, 13.367], [-4.1, 2.785, 13.378], [-2.158, 6.587, 13.377], [-0.235, 0.871, 13.38], [0.72, 7.543, 13.388], [-4.088, 7.584, 14.224], [-3.136, 4.702, 14.227], [-1.2, 8.533, 14.248], [-0.243, 5.651, 14.236], [0.716, 2.787, 14.227], [-6.013, 3.743, 14.231], [2.651, 6.611, 14.233], [-2.162, 1.824, 14.239], [1.685, 4.694, 15.085], [-5.055, 5.664, 15.089], [-2.164, 6.613, 15.101], [-1.207, 3.736, 15.09], [-0.24, 0.856, 15.102], [-3.121, 9.505, 15.097], [-4.091, 2.777, 15.102], [0.72, 7.572, 15.109], [0.24, 4.216, 15.947], [-6.492, 5.185, 15.949], [-3.611, 6.138, 15.948], [-2.649, 3.259, 15.951], [2.164, 8.063, 15.954], [-4.564, 9.021, 15.947], [-1.682, 9.986, 15.952], [-0.722, 7.093, 15.954], [-0.726, 2.291, 16.823], [-3.608, 10.946, 16.82], [-4.57, 4.216, 16.828], [0.241, 9.023, 16.828], [1.204, 6.135, 16.82], [-5.524, 7.102, 16.818], [-2.648, 8.058, 16.824], [-1.687, 5.174, 16.824], [0.241, 4.213, 17.672], [-6.491, 5.18, 17.672], [-3.606, 6.139, 17.672], [-2.646, 3.255, 17.673], [2.165, 8.06, 17.674], [-4.566, 9.022, 17.67], [-1.682, 9.985, 17.672], [-0.721, 7.095, 17.676], [-1.202, 3.732, 18.53], [-0.239, 0.849, 18.528], [-5.049, 5.66, 18.529], [-4.086, 2.773, 18.528], [0.722, 7.578, 18.53], [1.685, 4.694, 18.527], [-3.123, 9.501, 18.525], [-2.164, 6.617, 18.531], [-2.158, 1.81, 19.379], [2.646, 6.616, 19.381], [-6.008, 3.734, 19.379], [-1.199, 8.541, 19.379], [-0.243, 5.655, 19.384], [0.719, 2.773, 19.383], [-4.088, 7.577, 19.38], [-3.124, 4.696, 19.381], [-1.202, 3.734, 20.255], [-0.238, 0.849, 20.251], [-5.046, 5.657, 20.253], [-4.083, 2.775, 20.252], [0.722, 7.579, 20.253], [1.683, 4.694, 20.25], [-3.12, 9.502, 20.246], [-2.161, 6.614, 20.257], [-2.645, 3.252, 21.11], [2.163, 8.063, 21.1], [-6.488, 5.178, 21.104], [-1.679, 9.985, 21.1], [-0.716, 7.094, 21.109], [0.241, 4.214, 21.108], [-4.56, 9.016, 21.094], [-3.604, 6.138, 21.111]]}}], "notes_on_the_results": {"notes": ["the search could add or remove atoms at the chemical potentials given, as if from a reservoir, and the interface energy includes what that gained; had the two crystals been their only source, with pure elements left over, the same cells would give 2.90 J/m², or less if those elements reacted in turn"]}, "run_times": ["structure search with the learned potential PET-MAD, 8 runs (169 to 270 atoms): 791 to 1,563 s each on 16 vCPUs (AMD EPYC, Intel Xeon).", "r²SCAN relaxation in our DFT code (215 atoms): 282 s on 16 vCPUs (AMD EPYC).", "r²SCAN single point in our DFT code (215 atoms): 1,402 s on 16 vCPUs (AMD EPYC)."]}